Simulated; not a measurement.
{"step": "TiH(CH3)Cl2* + H* → Ti(CH3)Cl2* + H2*", "face": "Al₃Ti(110)", "about": "Part of a network of reactions for the thermal atomic layer deposition of Al3Ti on itself. The slab was cut from the crystal at rev-vdW-DF2's lattice (a = 3.833, c = 8.610 Å), and is 8.1 Å thick, with its lowest 57% of atoms held and Al outermost. In rev-vdW-DF2 it had the lowest surface energy of 23 endings of 9 low-index faces that aren't polar, each in its smallest cell, at chemical potentials midway between those of the film's equilibria with its two neighbouring solids. In rev-vdW-DF2's tests of this slab with Cl, CO and an adatom, a finer k-mesh than the energies' moved an energy of adsorption by up to 0.03 eV (1.9%), a wider cell (where the site was the same) by 0.007 eV (0.5%), and more held layers by 0.07 eV (4.5%), where the percentages are of those energies' mean size.", "method": "Plane-wave PAW DFT in our DFT code. rev-vdW-DF2 made the structures and vibrations, from starts that learned potentials proposed, and r²SCAN+rVV10, optB88-vdW and RPBE are single points on those structures. optB88-vdW is close kin to rev-vdW-DF2, so their agreement shows little, and RPBE has no dispersion, so it binds large fragments too weakly. A star marks what is adsorbed. Each fragment is alone in its cell on a clean face, where a film that grows is crowded and rough. Energies are electronic, with no zero-point energy unless they say so. The slab is Al66Ti18, with its lowest 48 atoms held, in a cell of 1.40 nm² by 25 Å, with a dipole correction. Its k-mesh is 2×2 shifted for structures and 3×3 shifted for energies, which are extrapolated from a Gaussian smearing of 0.2 eV. Each energy had a search for lower electronic states. rev-vdW-DF2's also tested for a magnet, and the other methods have spin only where it found one. Wavenumbers are with the slab held still, so by the reduced mass the stretch of a bond to one of its atoms is too low, by up to about half where that atom is much the lighter. Reactants and products are each at their lowest found, and apart, from runs that aren't among those timed here. For a metal complex that any cycle doses, a whole silane, H2, O2, O3 and N2O, that is only among the forms in which it lands from the gas. Atoms count as bonded within 1.22 times the sum of their covalent radii plus 0.1 Å, and hollows of different stacking aren't told apart.", "search": "The learned potential PET-MAD began 18 scans and 40 guesses with the bonds half made, and refined the lowest, which it also tried at 24 other places. Another learned potential climbed from 32 copies of the lowest tops. DFT tried 3 of the lowest paths, and a lower one may exist. Moves between sites and conformers are taken to be faster than the step. One calculator jumped between all these structures, which is the likely cause of any warning on its trajectory's energy.", "known_errors": ["Against 15 barriers of small molecules on Ru, Rh, Ir and NiAl, derived from measurements (three are those of functionals that match molecular beams, one of them RPBE), the mean absolute error was 0.41 eV (46% of the mean size) in rev-vdW-DF2, 0.50 (55%) in r²SCAN+rVV10, 0.35 (39%) in optB88-vdW and 0.16 (18%) in RPBE. On average rev-vdW-DF2 put the 7 from the gas 0.56 eV (77%) too low, the 5 splittings on the surface 0.29 eV (31%) too low and the 3 recombinations 0.28 eV (22%) too high. In rev-vdW-DF2, 29 differences between them of over 0.2 eV (0.87 on average) were 58% off, and 86% had the right sign. So rev-vdW-DF2 missed our pass mark (0.2 eV and 25%, with differences under 50% off and 85% right in sign). RPBE met it. Trends between faces are barely tested. No measured case had a halogen, a precursor or a large ligand, or was on Mo or a silicide.", "In all 26 whole reactions that were checked against tabulated enthalpies (of metal halides, carbonyls and RuO₄), all four methods put the way from the gaseous precursor to the film too far uphill, by a mean 1.6 to 1.9 eV a molecule (47% to 57% of the mean size). Their spread doesn't show this error, and how it's shared among the steps is unknown.", "A random 162 steps were searched again on PET-MAD alone, about three times as hard and from another seed. In rev-vdW-DF2 its top was over 0.1 eV lower (about 14% of a typical barrier) in 24, and that much higher in 11. Only 10 of the lower ones were converged saddles that lead to the products, and those were at most 0.5 eV lower.", "As a test of the program alone, VASP made r²SCAN+rVV10 single points on the same structures for 1099 steps of smaller fragments without spin. Its barriers differed from our DFT code's by a mean 0.004 eV (0.6% of their mean size), and by at most 0.03."], "outcome": "The top is a saddle that was converged on DFT's forces, with a negative curvature along its mode. DFT relaxations from its two sides gave the structures before and after it. Those could stop at 0.05 eV/Å, so either may be a shelf and no true minimum. It's the highest point of a path of several stages, not all of which DFT followed.", "top_above_the_reactants_eV": {"rev-vdW-DF2": 0.95, "r²SCAN+rVV10": 0.97, "optB88-vdW": 0.96, "RPBE": 0.83, "range": "0.14 eV, 15% of their mean size (0.02 eV without RPBE)"}, "reaction_energy_eV": {"rev-vdW-DF2": 0.66, "r²SCAN+rVV10": 0.63, "optB88-vdW": 0.64, "RPBE": 0.39, "range": "0.27 eV, 47% of their mean size (0.03 eV without RPBE)", "signs": "agree"}, "rates": {"about": "By transition-state theory, at kT/h over the highest in free energy of the top and the two sides, with no tunnelling, diffusion or count of equivalent paths. Where two fragments meet, a constant is per site, and is to be multiplied by both coverages. The adsorbate's atoms vibrate harmonically on a rigid slab, with imaginary modes and those under 50 cm⁻¹ raised to that, which understates the entropy of what is loosely bound.", "°C": [200, 300, 400], "forward": {"rev-vdW-DF2_zero_point_change_to_the_top_eV": -0.05, "rev-vdW-DF2_prefactor_over_the_top_at_300_°C_per_s": "1.4e+13", "log10_rate_constant_per_s": {"rev-vdW-DF2": [3.5, 5.2, 6.5], "r²SCAN+rVV10": [3.3, 5.0, 6.3], "optB88-vdW": [3.4, 5.1, 6.4], "RPBE": [4.7, 6.3, 7.3], "range": [1.4, 1.3, 1.0], "range_without_RPBE": [0.2, 0.2, 0.2]}}, "backward": {"rev-vdW-DF2_zero_point_change_to_the_top_eV": 0.03, "rev-vdW-DF2_prefactor_over_the_top_at_300_°C_per_s": "3.8e+09", "log10_rate_constant_per_s": {"rev-vdW-DF2": [6.4, 6.8, 7.1], "r²SCAN+rVV10": [5.8, 6.3, 6.6], "optB88-vdW": [6.1, 6.6, 6.9], "RPBE": [4.8, 5.5, 5.9], "range": [1.6, 1.3, 1.2], "range_without_RPBE": [0.6, 0.5, 0.5]}}}, "in_rev-vdW-DF2": {"apart": {"TiH(CH3)Cl2*": "Ti to 4 Al and 1 Ti; C to 1 Al; Cl to 1 Al (×2); H to 1 Al", "H*": "H to 2 Al and 1 Ti", "Ti(CH3)Cl2*": "Ti to 4 Al and 1 Ti; C to 1 Al; Cl to 1 Al (×2)", "H2*": "no bond to the slab"}, "along_the_path": {"before": {"eV_against_the_top_on_the_structures_mesh": -0.04, "parting_Ti1–H8_Å": 1.72, "forming_H8–H9_Å": 1.7, "bonded": "Ti to 4 Al and 1 Ti; C to 1 Al; Cl to 1 Al (×2); H to 1 Al"}, "top": {"eV_against_the_top_on_the_structures_mesh": 0.0, "parting_Ti1–H8_Å": 1.75, "forming_H8–H9_Å": 1.2, "bonded": "Ti to 4 Al and 1 Ti; C to 1 Al; Cl to 1 Al (×2); H to 1 Al"}, "after": {"eV_against_the_top_on_the_structures_mesh": -0.09, "parting_Ti1–H8_Å": 1.98, "forming_H8–H9_Å": 0.83, "bonded": "Ti to 4 Al and 1 Ti; C to 1 Al; Cl to 1 Al (×2)"}}, "at_the_top": {"bonds_to_the_slab_Å": {"Ti1–Al(s)": [2.72, 2.79, 3.04, 3.14], "Ti1–Ti(s)": [2.87], "C2–Al(s)": [2.09], "Cl6–Al(s)": [2.37], "Cl7–Al(s)": [2.32], "H9–Al(s)": [1.88]}, "own_bonds_Å": {"Ti1–C2": 2.39, "C2–H3": 1.1, "C2–H4": 1.1, "Ti1–H5": 2.11, "C2–H5": 1.12, "Ti1–Cl6": 2.48, "Ti1–Cl7": 2.48, "Ti1–H8": 1.75, "Ti1–H9": 1.82}, "bader_charge_e": -1.69, "bader_charges_e": {"Ti1": 1.3, "C2": -0.76, "H3": 0.02, "H4": 0.03, "H5": 0.01, "Cl6": -0.77, "Cl7": -0.77, "H8": -0.25, "H9": -0.49}, "work_function_eV": {"clean": 4.3, "with_it": 4.53}, "d_band_centre_of_the_bonded_atoms_when_clean_eV": 1.23, "largest_move_of_a_slab_atom_Å": 0.18, "wavenumbers_cm-1": "654i 54 90 97 144 163 173 179 208 241 271 280 314 409 589 622 637 686 868 1228 1349 1393 1419 1559 2725 2939 3008", "structure_Å": "Ti1 0.00 0.00 1.55; C2 1.58 -1.66 2.25; H3 2.57 -1.29 2.55; H4 1.53 -2.75 2.43; H5 0.86 -1.26 3.02; Cl6 1.75 1.56 2.36; Cl7 -1.59 1.76 2.28; H8 -0.93 -0.71 2.85; H9 -1.12 -1.39 1.88; Ti(s) 0.16 0.23 -1.31; Al(s) -1.23 -1.93 0.08; Al(s) 1.56 2.32 0.12; Al(s) 1.55 -1.86 0.17; Al(s) -1.20 2.36 0.07"}}, "doubts": ["Some of these results are doubtful; see the notes after them."], "notes_on_the_results": {"doubts": ["Ti(CH3)Cl2* has a moment in r²SCAN+rVV10 that differs from rev-vdW-DF2's by over 2 μB, so that energy may include the slab's own magnetism."]}, "run_times": ["a search for a fragment's poses with the learned potential PET-MAD (92 atoms): 421 s on 16 vCPUs (AMD EPYC).", "a search for a step's saddles with the learned potential PET-MAD (93 atoms): 1,568 s on 16 vCPUs (AMD EPYC).", "rev-vdW-DF2 search for a saddle and its ends in our DFT code, with the learned potential PET-MAD choosing the steps, 2 runs (93 atoms): 417 to 1,120 s each on 16 vCPUs (AMD EPYC).", "rev-vdW-DF2 relaxation of a slab in our DFT code (84 atoms): 22 s on 16 vCPUs (AMD EPYC).", "rev-vdW-DF2 single point on a slab in our DFT code, with a search for lower electronic states, 3 runs (84 to 93 atoms): 16 to 686 s each on 16 vCPUs (AMD EPYC, Intel Xeon).", "r²SCAN+rVV10 single point on a slab in our DFT code, with a search for lower electronic states, 2 runs (84 to 93 atoms): 87 to 275 s each on 16 vCPUs (AMD EPYC, Intel Xeon).", "optB88-vdW single point on a slab in our DFT code, with a search for lower electronic states, 2 runs (84 to 93 atoms): 23 to 143 s each on 16 vCPUs (AMD EPYC, Intel Xeon).", "RPBE single point on a slab in our DFT code, with a search for lower electronic states, 2 runs (84 to 93 atoms): 21 to 36 s each on 16 vCPUs (AMD EPYC).", "searches for saddles and their ends with a learned potential, and not DFT (93 atoms): 39 s on one shared H100.", "rev-vdW-DF2 force constants of an adsorbate by finite differences in our DFT code, 2 runs (93 atoms): 661 to 685 s each on 16 vCPUs (AMD EPYC, Intel Xeon)."]}